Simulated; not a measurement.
{"formula": "BaCo2Ga9", "space_group": "P6/mmm", "property": "electric field gradients and quadrupole couplings", "method": {"name": "r²SCAN", "program": "dft", "known_error": "In our tests on 74 crystals, 83 quadrupole couplings of various elements lay typically 10% from the measured ones, and within 25% four times in five, though small ones can be far off."}, "notes": ["The gradients are for atoms at rest. Vzz is the tensor's principal value of largest size. A coupling is the size of eQVzz/h, for the isotope's tabulated quadrupole moment Q (Stone, IAEA, INDC(NDS)-0833, 2021). A site's number counts its element's sites in the structure's order."], "caution": "Some of these results are doubtful; see the notes after them.", "values": {"sites": {"Ba": {"Vzz_1e21_V_per_m2": 0.28, "asymmetry": 0.0, "isotope": "137Ba", "quadrupole_coupling_size_MHz": 1.61, "highest_NQR_line_MHz": 0.806}, "Co": {"Vzz_1e21_V_per_m2": -1.79, "asymmetry": 0.0, "isotope": "59Co", "quadrupole_coupling_size_MHz": 18.2, "highest_NQR_line_MHz": 3.9}, "Ga1": {"Vzz_1e21_V_per_m2": -17.5, "asymmetry": 0.29, "Vzz_axis": "at right angles to c (towards a neighbouring Co)", "isotope": "69Ga", "quadrupole_coupling_size_MHz": 72.4, "highest_NQR_line_MHz": 36.7}, "Ga2": {"Vzz_1e21_V_per_m2": 3.7, "asymmetry": 0.27, "Vzz_axis": "at right angles to c", "isotope": "69Ga", "quadrupole_coupling_size_MHz": 15.3, "highest_NQR_line_MHz": 7.73}}}, "structure": {"cell": {"a": 7.838, "c": 3.946}, "sites": [["Ba", "1a", 0, 0, 0], ["Co", "2c", "1/3", "2/3", 0], ["Ga", "3f", 0.5, 0, 0], ["Ga", "6m", 0.2122, 0.4244, 0.5]], "relaxed_in": "r²SCAN", "starting_structure": "a calculated one, made by putting other elements into a structure from the Materials Project or the Crystallography Open Database and relaxing it with the learned potential PET-OMat"}, "ground_state": {"method": "r²SCAN", "program": "dft", "energy_above_hull_meV_per_atom": 0, "magnetic_order": "none"}, "notes_on_the_results": {"notes": ["By Löwdin's projections, Ga1's p orbital along the axis of Vzz holds 0.86 electrons, and the two across it 0.60 each on average; Ga2's p orbital along the axis of Vzz holds 0.65 electrons, and the two across it 0.73 each on average. These counts move charge from anions to cations, so they compare only between sites with like neighbours, and to about 0.03 electron. In our tests such counts followed large changes of a gradient, but not always those of about 10%.", "At Ba and Co, a coarser mesh of k-points may change the gradient by up to a quarter, or by 0.04 × 10²¹ V/m² where it is small."]}, "run_times": {"this_property": ["r²SCAN single point with electric field gradients (12 atoms, 1,024 k-points): 13 s on 16 vCPUs (AMD EPYC).", "r²SCAN single point with electric field gradients (12 atoms, 637 k-points): 26 s on 4 vCPUs (AMD EPYC).", "r²SCAN single point (12 atoms, 637 k-points): 36 s on 4 vCPUs (AMD EPYC).", "Together these used 7.6 vCPU-minutes."]}}